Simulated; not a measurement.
{"material": "amorphous SiO₂/largely crystalline HfO₂ with an oxide layer of 50% Nb and 50% P", "family": "dipole layers between amorphous silica and largely crystalline hafnia", "design": {"dopant": "P", "codopant": "Nb", "share": 50}, "added_cations_1e14_per_cm2": {"Nb": 3.63, "P": 3.63}, "method": "Learned potentials made this structure. NEP89 quenched the two films, and PET-MAD relaxed them, and then, with every mass set to 25 u, melted the middle of the stack at 5000 K, held it at 3200 K for 4.5 ps, cooled it to 1400 K in 9 ps and then to 100 K, and relaxed it. r²SCAN at 500 eV (PAW, Γ point, dipole correction) then relaxed it for up to 12 steps, towards 0.12 eV/Å. Atoms tagged 0 stayed where the potentials put them, and those tagged 2 moved as one body. The undoped stacks' and crystalline oxides' values were calculated beforehand in the DFT code, with the same PAW files. A threshold shift is the vacuum step of a blank, which is the same stack with a layer of HfO₂, less this stack's. In trials with P alone, no chain of bonds joined the silica to the hafnia in 3 of 16 cells. The shift of such a cell is that of two separate faces with the oxide between them, and not of a bonded gate stack.", "check_against_measurements": "This method missed its check: for six elements, differences between mean shifts were 0.32 V off, where 0.25 was allowed and predicting no change gives 0.44. That supports a large change's direction, and not its size. The other quantities are unchecked. No measured shift was compared for Nb. No measured shift was compared for P.", "limits": "There is no silicon channel, gate metal or fixed charge, and the layer was put at the interface by hand. The potentials have no explicit long-range electrostatics. PET-MAD's energies favour large dipoles more than r²SCAN's do, so it probably exaggerates differences between layers. The slab's free faces can set its gap. The melt's height is fixed by an assumed volume for each oxide, which the added thickness mostly repeats.", "note": "This is one small glass. Its step scatters from glass to glass by 0.6 to 1.2 V, depending on the layer, so only the mean of many is a prediction. A state's shares are as the DFT code divides it among the atoms, and another division would give other shares.", "zero_of_the_shifts": "The blank only adds HfO₂ to HfO₂, which should shift nothing, yet its vacuum step lies 0.26 ± 0.05 V from that of the stack with no layer, for an unknown cause. So the zero of these shifts is unsure by about that much, and those from the blank were mostly more negative than the measured ones.", "threshold_shift_of_all_cells_V": {"mean": -0.368, "standard_error": 0.099, "cells": 125, "mean_from_the_stack_with_no_layer": -0.098}, "r2SCAN": {"vacuum_step_hafnia_less_silica_eV": 0.276, "slab_gap_eV": 2.458, "highest_filled_state_shares": {"O": 0.96, "Si": 0.0, "Hf": 0.04, "Nb": 0.0, "P": 0.0}, "lowest_empty_state_shares": {"O": 0.32, "Si": 0.0, "Hf": 0.01, "Nb": 0.66, "P": 0.01}, "threshold_shift_V": -1.769, "largest_force_left_eV_per_angstrom": 0.05, "dopants": {"Nb": {"effective_coordination_number": 4.28, "oxygen_bond_angstrom": 1.899, "share_of_its_oxygens_on_Si": 0.11, "share_of_its_oxygens_on_Hf": 0.56}, "P": {"effective_coordination_number": 3.95, "oxygen_bond_angstrom": 1.539, "share_of_its_oxygens_on_Si": 0.25, "share_of_its_oxygens_on_Hf": 0.44}}, "Si_O_Si_bridges": 45, "oxygens_on_one_Si": 6, "O_O_bonds": 0}, "HSE06_on_that_structure": {"vacuum_step_hafnia_less_silica_eV": 0.269, "slab_gap_eV": 3.468}, "structure_from_the_learned_potentials": {"cell_angstrom": [10.5, 10.5, 30.0], "elements": "O Si Si O O Si Si O O Si O O Si O O O O O Si O O O O O O O O O Si O O Si O O O Si Si O O O Si O O O Si O O Si O O Si Si Si O Si O O O O Si O O Si Si Si O Si Si O O O O Hf Hf O Hf Hf O O O Hf Hf O O O O O O O O O O Hf O O O Hf Hf Hf O O O O O O Hf O Hf O O O O O O O O O Hf Hf Hf O O O Hf O O O Hf O O Hf Hf Hf O O Hf O O Hf O O Hf O Hf O O O O O Nb P O O Nb O O P O O O O P Nb O Nb O P O O O O O", "tags": "1000101111101001001100001010101011101111000010000101110001101010001001101211121122121222121222211212211122211212112222212111111212112122221111221111111111111111111111111111", "positions_angstrom": [[10.306, 10.459, 10.062], [2.773, 7.508, 6.067], [5.548, 6.995, 6.871], [3.584, 1.217, 7.812], [2.364, 1.458, 10.038], [3.217, 6.475, 8.577], [10.421, 4.731, 10.474], [2.525, 3.136, 12.15], [4.357, 10.467, 10.259], [4.646, 10.399, 11.868], [8.401, 2.463, 9.22], [2.497, 7.604, 7.666], [1.565, 2.312, 11.113], [8.548, 8.969, 5.909], [0.393, 4.509, 6.646], [1.92, 7.875, 12.21], [6.854, 7.806, 7.383], [10.115, 5.268, 9.008], [3.825, 1.271, 9.404], [4.068, 9.127, 12.637], [9.142, 8.653, 8.479], [6.147, 5.694, 6.109], [2.276, 0.732, 5.68], [8.913, 0.657, 7.446], [0.879, 3.467, 10.272], [10.33, 0.14, 5.302], [0.691, 1.331, 12.028], [8.212, 4.478, 7.353], [10.24, 0.059, 11.694], [4.796, 1.503, 5.53], [9.131, 4.132, 11.243], [2.027, 4.667, 6.599], [2.869, 6.728, 10.111], [8.098, 10.183, 14.834], [4.814, 2.481, 9.827], [0.05, 9.358, 8.9], [5.406, 3.97, 9.589], [4.173, 1.328, 12.542], [6.229, 10.362, 12.114], [8.863, 7.571, 13.987], [6.69, 4.342, 6.81], [7.545, 0.778, 5.186], [4.416, 7.71, 5.915], [2.776, 3.269, 6.19], [7.348, 0.695, 11.34], [5.593, 3.934, 7.952], [2.401, 5.958, 5.631], [9.656, 5.201, 7.461], [9.346, 6.672, 6.85], [7.128, 2.303, 11.493], [8.824, 0.057, 5.914], [4.883, 5.176, 12.33], [1.489, 7.216, 10.821], [0.802, 8.205, 9.772], [1.202, 10.078, 6.007], [2.55, 5.073, 8.087], [4.798, 6.534, 8.231], [0.566, 5.96, 11.27], [4.608, 4.841, 10.746], [6.364, 1.635, 5.943], [6.895, 4.409, 10.033], [6.475, 1.238, 7.525], [7.944, 3.321, 10.534], [3.366, 1.736, 6.296], [7.773, 1.135, 8.508], [0.888, 9.844, 7.597], [3.246, 7.811, 13.091], [8.456, 7.984, 7.175], [6.737, 3.186, 5.698], [3.934, 6.374, 12.841], [7.344, 0.224, 9.775], [1.851, 8.677, 5.414], [2.313, 0.493, 18.958], [4.576, 2.206, 24.388], [6.51, 5.049, 21.013], [8.114, 0.689, 20.688], [0.754, 8.784, 20.733], [2.825, 1.057, 24.813], [8.159, 10.052, 18.91], [6.926, 6.159, 15.861], [2.823, 10.123, 23.285], [6.328, 10.122, 23.284], [2.216, 5.199, 18.948], [4.575, 3.459, 22.807], [2.655, 4.687, 21.266], [6.328, 8.749, 24.754], [9.826, 8.748, 24.765], [8.086, 8.711, 22.802], [4.52, 3.398, 19.703], [2.823, 6.31, 24.814], [4.374, 0.175, 19.036], [4.576, 0.734, 22.998], [9.823, 4.868, 23.29], [8.075, 5.987, 22.994], [6.326, 1.057, 24.812], [2.64, 9.851, 20.874], [6.145, 7.028, 17.561], [4.575, 7.456, 24.385], [3.915, 5.469, 19.91], [1.067, 8.71, 22.802], [8.078, 3.461, 22.805], [9.348, 2.075, 20.052], [7.299, 8.849, 16.808], [1.942, 3.346, 16.666], [1.074, 0.738, 22.996], [2.822, 4.87, 23.292], [4.574, 5.984, 22.999], [8.329, 5.789, 20.248], [8.01, 7.006, 18.571], [6.327, 3.498, 24.76], [1.734, 2.103, 19.807], [8.077, 0.737, 22.993], [0.738, 9.61, 18.895], [9.813, 10.039, 21.198], [1.074, 3.459, 22.809], [2.821, 8.75, 24.753], [6.325, 6.309, 24.812], [8.077, 2.204, 24.387], [6.325, 4.87, 23.289], [1.416, 5.167, 17.106], [4.576, 8.709, 22.802], [7.881, 4.279, 19.054], [3.746, 7.367, 20.368], [6.191, 10.438, 18.073], [10.386, 1.569, 17.195], [9.877, 4.892, 21.096], [6.641, 2.077, 21.168], [8.077, 7.456, 24.385], [6.324, 8.405, 14.491], [9.821, 3.496, 24.763], [9.106, 2.788, 18.194], [1.058, 3.876, 20.352], [1.072, 7.457, 24.386], [0.029, 4.164, 18.506], [9.822, 6.305, 24.814], [9.826, 10.118, 23.287], [9.825, 1.053, 24.814], [1.073, 5.985, 22.998], [4.615, 9.118, 20.554], [6.369, 9.988, 21.126], [5.735, 8.589, 18.872], [9.329, 8.576, 18.223], [2.825, 3.499, 24.764], [1.074, 2.203, 24.391], [8.733, 0.458, 12.064], [5.366, 5.584, 18.516], [3.044, 5.613, 15.757], [9.974, 8.596, 16.308], [2.834, 7.931, 14.672], [6.291, 3.313, 19.914], [6.83, 9.465, 15.42], [5.873, 0.042, 15.998], [2.911, 2.224, 14.477], [7.53, 6.346, 14.168], [10.266, 5.255, 15.916], [6.366, 5.696, 12.741], [3.077, 7.124, 16.016], [2.431, 0.667, 16.973], [1.884, 7.307, 16.961], [10.444, 3.02, 14.753], [0.491, 0.236, 14.846], [9.484, 4.071, 15.281], [1.287, 1.761, 15.977], [10.45, 9.321, 12.702], [9.837, 9.357, 14.59], [4.402, 7.622, 16.58], [3.541, 2.595, 13.192], [8.622, 4.73, 14.15], [4.59, 3.757, 13.206], [10.03, 7.459, 19.894], [6.957, 1.817, 18.571], [8.52, 3.482, 16.313]]}, "structure_after_r2SCAN": {"cell_angstrom": [10.5, 10.5, 30.0], "elements": "O Si Si O O Si Si O O Si O O Si O O O O O Si O O O O O O O O O Si O O Si O O O Si Si O O O Si O O O Si O O Si O O Si Si Si O Si O O O O Si O O Si Si Si O Si Si O O O O Hf Hf O Hf Hf O O O Hf Hf O O O O O O O O O O Hf O O O Hf Hf Hf O O O O O O Hf O Hf O O O O O O O O O Hf Hf Hf O O O Hf O O O Hf O O Hf Hf Hf O O Hf O O Hf O O Hf O Hf O O O O O Nb P O O Nb O O P O O O O P Nb O Nb O P O O O O O", "tags": "1000101111101001001100001010101011101111000010000101110001101010001001101211121122121222121222211212211122211212112222212111111212112122221111221111111111111111111111111111", "positions_angstrom": [[10.302, 10.529, 9.977], [2.773, 7.508, 6.067], [5.548, 6.995, 6.871], [3.584, 1.217, 7.812], [2.428, 1.492, 10.036], [3.217, 6.475, 8.577], [10.446, 4.747, 10.476], [2.61, 3.136, 12.156], [4.408, 10.42, 10.189], [4.73, 10.358, 11.797], [8.413, 2.462, 9.201], [2.497, 7.604, 7.666], [1.63, 2.344, 11.114], [8.548, 8.969, 5.909], [0.393, 4.509, 6.646], [1.99, 7.803, 12.271], [6.854, 7.806, 7.383], [10.115, 5.268, 9.008], [3.872, 1.257, 9.395], [4.128, 9.11, 12.579], [9.142, 8.653, 8.479], [6.147, 5.694, 6.109], [2.276, 0.732, 5.68], [8.913, 0.657, 7.446], [0.955, 3.523, 10.294], [10.33, 0.14, 5.302], [0.753, 1.338, 11.984], [8.212, 4.478, 7.353], [10.272, 0.103, 11.615], [4.796, 1.503, 5.53], [9.165, 4.11, 11.22], [2.027, 4.667, 6.599], [2.86, 6.727, 10.11], [8.447, 9.987, 14.691], [4.885, 2.45, 9.799], [0.05, 9.358, 8.9], [5.448, 3.95, 9.583], [4.286, 1.331, 12.374], [6.307, 10.317, 12.079], [9.2, 7.376, 13.852], [6.69, 4.342, 6.81], [7.545, 0.778, 5.186], [4.416, 7.71, 5.915], [2.776, 3.269, 6.19], [7.394, 0.712, 11.33], [5.593, 3.934, 7.952], [2.401, 5.958, 5.631], [9.656, 5.201, 7.461], [9.346, 6.672, 6.85], [7.114, 2.315, 11.458], [8.824, 0.057, 5.914], [5.022, 5.147, 12.293], [1.5, 7.24, 10.853], [0.833, 8.249, 9.801], [1.202, 10.078, 6.007], [2.55, 5.073, 8.087], [4.798, 6.534, 8.231], [0.539, 6.003, 11.264], [4.656, 4.829, 10.717], [6.364, 1.635, 5.943], [6.94, 4.418, 9.993], [6.475, 1.238, 7.525], [7.967, 3.32, 10.518], [3.366, 1.736, 6.296], [7.773, 1.135, 8.508], [0.888, 9.844, 7.597], [3.373, 7.769, 13.073], [8.456, 7.984, 7.175], [6.737, 3.186, 5.698], [4.098, 6.366, 12.778], [7.368, 0.218, 9.768], [1.851, 8.677, 5.414], [2.656, 0.304, 18.812], [4.929, 2.018, 24.218], [6.833, 4.884, 20.859], [8.482, 0.477, 20.552], [1.124, 8.576, 20.577], [3.178, 0.869, 24.642], [8.48, 9.875, 18.753], [7.263, 6.005, 15.73], [3.176, 9.935, 23.114], [6.681, 9.934, 23.113], [2.56, 4.958, 18.78], [4.928, 3.27, 22.636], [2.989, 4.507, 21.098], [6.681, 8.561, 24.583], [10.179, 8.56, 24.594], [8.44, 8.522, 22.631], [4.857, 3.209, 19.549], [3.176, 6.122, 24.643], [4.711, 0.004, 18.862], [4.929, 0.546, 22.827], [10.176, 4.68, 23.119], [8.428, 5.798, 22.823], [6.68, 0.869, 24.641], [2.984, 9.664, 20.701], [6.472, 6.856, 17.446], [4.928, 7.268, 24.214], [4.247, 5.264, 19.749], [1.42, 8.522, 22.631], [8.431, 3.272, 22.634], [9.675, 1.879, 19.871], [7.615, 8.672, 16.649], [2.165, 3.169, 16.507], [1.428, 0.549, 22.825], [3.175, 4.681, 23.121], [4.927, 5.796, 22.828], [8.669, 5.626, 20.127], [8.326, 6.851, 18.459], [6.68, 3.31, 24.589], [2.073, 1.928, 19.608], [8.431, 0.549, 22.822], [1.068, 9.426, 18.75], [10.176, 9.837, 21.026], [1.427, 3.271, 22.638], [3.174, 8.561, 24.582], [6.678, 6.12, 24.641], [8.431, 2.016, 24.216], [6.678, 4.682, 23.118], [1.671, 4.981, 16.98], [4.93, 8.521, 22.631], [8.222, 4.124, 18.934], [4.111, 7.178, 20.18], [6.526, 10.286, 17.909], [10.586, 1.371, 16.992], [10.227, 4.718, 20.93], [6.996, 1.88, 20.993], [8.43, 7.268, 24.214], [6.661, 8.234, 14.326], [10.174, 3.308, 24.592], [9.37, 2.619, 18.038], [1.394, 3.69, 20.184], [1.425, 7.269, 24.215], [0.327, 3.984, 18.337], [10.175, 6.116, 24.643], [10.179, 9.93, 23.116], [10.178, 0.865, 24.644], [1.426, 5.797, 22.827], [4.958, 8.941, 20.391], [6.722, 9.805, 20.943], [6.067, 8.434, 18.701], [9.676, 8.405, 18.115], [3.178, 3.311, 24.594], [1.428, 2.015, 24.22], [8.8, 0.578, 12.025], [5.714, 5.386, 18.356], [3.282, 5.476, 15.582], [10.27, 8.408, 16.19], [3.037, 7.86, 14.664], [6.628, 3.139, 19.779], [7.165, 9.289, 15.271], [6.213, -0.124, 15.817], [3.143, 2.093, 14.398], [7.8, 6.211, 14.034], [10.564, 5.098, 15.725], [6.531, 5.6, 12.662], [3.35, 6.96, 15.945], [2.676, 0.502, 16.83], [2.209, 7.121, 16.951], [10.673, 2.846, 14.579], [0.84, 0.002, 14.653], [9.748, 3.923, 15.123], [1.519, 1.575, 15.83], [10.471, 9.276, 12.469], [10.162, 9.128, 14.458], [4.712, 7.418, 16.442], [3.686, 2.558, 13.113], [8.869, 4.581, 13.998], [4.728, 3.717, 13.141], [10.384, 7.259, 19.747], [7.278, 1.673, 18.37], [8.792, 3.368, 16.176]]}, "run_times": ["melt and quench of 2 cells with the learned potential PET-MAD, 64 runs (172 atoms): 2,159 to 6,848 s each on 4 vCPUs (AMD EPYC, Intel Xeon).", "r²SCAN relaxation, 127 runs (172 atoms): 137 to 785 s each on 16 vCPUs (AMD EPYC, Intel Xeon).", "HSE06 single point, 4 runs (172 atoms): 536 to 922 s each on 16 vCPUs (AMD EPYC, Intel Xeon)."]}